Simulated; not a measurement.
{"formula": "Ag2Se2O7", "space_group": "C2/m", "property": "relaxed structure and formation energy", "method": {"name": "r²SCAN", "program": "dft", "known_error": "On oxides and halides in our tests, it missed measured formation enthalpies by 0.07 eV per atom and volumes by 1% on average. Its competing phases and elements may have used any of our builds. Put on one zero, their energies agreed within 0.13 meV per atom in nine of ten, but about one magnetic run in fifty ended in another state."}, "notes": ["A learned potential took the relaxation's first steps, and DFT finished it. No distortion of lower symmetry was looked for, except any that an order of spins or orbitals brings, so the crystal may be unstable against one.", "The hull is built from a list of measured and predicted phases of these elements, in the same method. Most of those were relaxed by a learned potential and then loosely by DFT, which in a few left the potential's cell as it was.", "In our tests the cohesive energies of 22 transition metals missed by 0.4 eV per atom on average, and a compound carries its elements' errors in proportion.", "A label such as O1 counts that element's sites, in the structure's order.", "The formation energy is relative to fcc Ag, trigonal Se and O₂ molecules.", "r²SCAN puts Cu's and Ag's filled d levels too high, so such a compound's gap is typically 0.8 to 1.5 eV too narrow, and can close."], "structure": {"cell": {"a": 7.295, "b": 9.28, "c": 4.999, "beta": 99.85}, "sites": [["Ag", "4g", 0, 0.2997, 0], ["Se", "4i", 0.2263, 0, 0.4151], ["O", "2c", 0, 0, 0.5], ["O", "4i", 0.3648, 0, 0.7075], ["O", "8j", 0.2344, 0.1472, 0.2394]], "relaxed_in": "r²SCAN", "before_relaxation": {"source": "a calculated one from the Alexandria database", "space_group": "C2/m", "cell": {"a": 7.456, "b": 9.535, "c": 5.065, "beta": 101.48}, "sites": [["Ag", "4g", 0, 0.3039, 0], ["Se", "4i", 0.223, 0, 0.411], ["O", "2c", 0, 0, 0.5], ["O", "4i", 0.3686, 0, 0.7066], ["O", "8j", 0.2293, 0.1462, 0.2338]]}}, "values": {"formation_energy_eV_per_atom": -0.481, "energy_above_hull_meV_per_atom": 57, "cohesive_energy_eV_per_atom": 3.27, "band_gap_eV": 0.72, "gap_is_direct": false, "least_direct_gap_eV": 1.14, "density_g_per_cm3": 4.84, "volume_Å3_per_atom": 15.16, "magnetic_order": "none", "dimensions_of_bonding": 3, "is_polar": false, "nearest_neighbours_Å": {"Se–O": 1.63, "Ag–O": 2.38}, "neighbours": {"Ag": "6 O (2 at 2.38, 2 at 2.46 and 2 at 2.49 Å)", "Se": "4 O (3 at 1.63 and 1 at 1.77 Å) [SeO₄ tetrahedron, angles 104 to 114°]", "O1": "2 Se at 1.77 Å (180° apart)", "O2": "1 Se at 1.63 Å and 2 Ag at 2.46 Å", "O3": "1 Se at 1.63 Å and 2 Ag at 2.38 and 2.49 Å"}, "shortest_distances_of_other_pairs_Å": {"Ag–Ag": 3.72}, "lowest_mixture_of_other_formulas": [{"formula": "Ag2SeO4", "space_group": "Fddd", "share_of_atoms": 0.636, "formation_energy_eV_per_atom": -0.54, "structure_is_from": "the Materials Project"}, {"formula": "SeO2", "space_group": "P4_2/mbc", "share_of_atoms": 0.273, "formation_energy_eV_per_atom": -0.705, "structure_is_from": "the Materials Project"}, {"formula": "O2", "space_group": "C2/m", "share_of_atoms": 0.091, "formation_energy_eV_per_atom": -0.028, "structure_is_from": "the Materials Project"}], "energy_above_that_mixture_meV_per_atom": 57}, "notes_on_the_results": {"notes": ["Through its 6 O, Ag shares edges with 3 Ag, and corners with 6 Se. Through its 4 O, Se shares corners with 6 Ag and 1 Se (Se–O–Se 180°).", "Another structure of this formula, one built by analogy with a form of Ag₂S₂O₇, in space group P-1, lies 37 meV per atom below the crystal. That structure has a formation energy of −0.518 eV per atom and 14.3 Å³ per atom, and is listed with 22 atoms in its primitive cell. On its own mesh of k-points, that structure's gap is 1.3 eV in r²SCAN.", "No lower state came from starting with parallel or opposed spins.", "The band gap is indirect, from a point near k = (0.27, 0, 0.35) to Γ. The least direct gap lies at Γ. Here k is in the reciprocal axes of the conventional cell."]}, "run_times": {"relaxation_and_ground_state": ["The learned potential PET-MAD, first guess at the structure, which DFT may not use (11 atoms): 17 s on 4 vCPUs (AMD EPYC).", "r²SCAN single point, 5 runs (11 atoms): from 9 s (75 k-points, light settings) to 20 s (256 k-points) on 4 vCPUs (AMD EPYC), summing to 79 s.", "r²SCAN relaxation (11 atoms, 120 k-points, 7 steps): 9 s on 16 vCPUs (AMD EPYC).", "r²SCAN single point with band energies (11 atoms, 160 k-points, bands at 223 k-points): 7 s on 16 vCPUs (AMD EPYC).", "r²SCAN single point with band energies (11 atoms, 160 k-points, bands at 15 k-points): 14 s on 4 vCPUs (AMD EPYC).", "Together these used 12 vCPU-minutes."]}}